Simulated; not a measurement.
{"formula": "Ba3Sr2Ca4Mg3Si6O24", "space_group": "P3", "property": "orbital make-up of the electronic states", "method": {"name": "r²SCAN, with Löwdin's projections of the states", "program": "our DFT code", "known_error": "In our tests on 61 crystals, our DFT code and VASP agreed within 0.05 eV on a centre and 1 point on a share nine times in ten, but another choice of orbitals often changes a share by 10 to 60% of itself, and typically moves a centre by 0.1 eV, or by 0.3 for an early metal's d and 0.7 for a metal's p."}, "notes": ["Our DFT code projects the states on free atoms' orbitals, made orthogonal by Löwdin's method, and our own script averages over energy, so counts and shares are approximate.", "A shell's centre is the mean energy of the middle 80% of its filled states, over all its element's atoms, and its marks are the means around their 10% and 90% points. Its count includes its share of the bonds, so a formally empty shell has one too.", "What a shell has below the lowest energy that is counted, as in the 2s bands of N, O and F, is left out, so its count can be short.", "Energies are from the valence-band top, and states are counted down to −12 eV, or −17 for Ba 5p. A shell may have gaps between its marks, so its centre is a mean and needn't be a level. Weight in a distant band can pull a mark far out, and the centre too.", "The shares of the highest filled and the lowest empty state are means over any states that are degenerate with them. Those within 0.3 eV can differ, since a flatter band nearby can outweigh that state.", "The empty d shells of Ba, Sr and Ca are projected on for the shares, and not for the counts.", "The d shells of Ba, Sr and Ca are wide enough to take in part of the neighbours' states, so their weight in the filled states can be too high.", "These states are calculated without spin–orbit coupling, which would split Ba 5p.", "The remaining notes are on the crystal's structure and ground state.", "The gap in r²SCAN is typically 20 to 30% too narrow, by our tests."], "caution": "Some of these results are doubtful; see the notes after them.", "structure": {"cell": {"a": 5.449, "c": 20.647}, "sites": [["Ba", "1a", 0, 0, 0], ["Ba", "1a", 0, 0, 0.3302], ["Ba", "1a", 0, 0, 0.6644], ["Sr", "1b", "1/3", "2/3", 0.5495], ["Sr", "1b", "1/3", "2/3", 0.8856], ["Ca", "1b", "1/3", "2/3", 0.2184], ["Ca", "1c", "2/3", "1/3", 0.1121], ["Ca", "1c", "2/3", "1/3", 0.4425], ["Ca", "1c", "2/3", "1/3", 0.7766], ["Mg", "1a", 0, 0, 0.1661], ["Mg", "1a", 0, 0, 0.4961], ["Mg", "1a", 0, 0, 0.8317], ["Si", "1b", "1/3", "2/3", 0.0773], ["Si", "1b", "1/3", "2/3", 0.4047], ["Si", "1b", "1/3", "2/3", 0.741], ["Si", "1c", "2/3", "1/3", 0.2556], ["Si", "1c", "2/3", "1/3", 0.5881], ["Si", "1c", "2/3", "1/3", 0.9234], ["O", "1b", "1/3", "2/3", 0], ["O", "1b", "1/3", "2/3", 0.3272], ["O", "1b", "1/3", "2/3", 0.6637], ["O", "1c", "2/3", "1/3", 0.0013], ["O", "1c", "2/3", "1/3", 0.3335], ["O", "1c", "2/3", "1/3", 0.666], ["O", "3d", 0.1147, 0.3549, 0.1088], ["O", "3d", 0.1204, 0.3531, 0.7726], ["O", "3d", 0.123, 0.3534, 0.4369], ["O", "3d", 0.3502, 0.1978, 0.5558], ["O", "3d", 0.3499, 0.1989, 0.8913], ["O", "3d", 0.3551, 0.2391, 0.2238]], "relaxed_in": "r²SCAN", "starting_structure": "a calculated one from the Materials Project"}, "values": {"filled_shells": {"Ba 5p": {"electrons_per_atom": 5.9, "centre_eV": -10.1, "lower_mark_eV": -10.2, "upper_mark_eV": -9.0}, "Si 3p": {"electrons_per_atom": 0.9, "centre_eV": -3.55, "lower_mark_eV": -4.6, "upper_mark_eV": -1.8}, "O 2p": {"electrons_per_atom": 5.3, "centre_eV": -2.05, "lower_mark_eV": -4.6, "upper_mark_eV": -0.4}}, "shares_within_0.3_eV_of_the_valence_band_top_percent": {"O 2p": 95, "Ba 5d": 1, "Ca 3d": 1, "Sr 4d": 1, "the rest": 2}, "shares_within_0.3_eV_of_the_conduction_band_bottom_percent": {"Ba 5d": 9, "O 2p": 3, "Si 3p": 2, "Ca 3d": 1, "the rest": 84}, "shares_of_the_highest_filled_state_percent": {"O 2p": 96, "Ca 3d": 1, "Sr 4d": 1, "the rest": 2}, "shares_of_the_lowest_empty_state_percent": {"Ba 5d": 9, "Si 3p": 2, "O 2p": 1, "Ca 3d": 1, "the rest": 88}}, "ground_state": {"method": "r²SCAN", "program": "our DFT code", "energy_above_hull_meV_per_atom": 5, "magnetic_order": "none"}, "notes_on_the_results": {"notes": ["The highest energy at which Ba 5p holds most of the states is −9.98 eV, and the next band begins 3.30 eV above that.", "The rest of the states lies in shells that aren't named, such as most elements' outer s, or in no orbital, as between the atoms. At the conduction-band bottom it is so large that the named shells are a poor description. Most metals' empty p shells aren't projected on, so their neighbours' counts and shares take in part of that weight."]}, "run_times": {"this_property": ["Our DFT code, r²SCAN single point with density of states, 2 runs (42 atoms, 108 k-points, 432-point k-mesh for the density of states): 2.7 to 2.8 min each on 16 vCPUs (AMD EPYC).", "Of these, the runs added for the analysis of the shells (methods run: r²SCAN) used 45 vCPU-minutes.", "Of these, the runs added for the analysis of the band edges (methods run: r²SCAN) used 43 vCPU-minutes.", "A calculation may also rest on runs that weren't added for it."]}}